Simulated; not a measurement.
{"material": "β-Ga₂O₃/β-Al₀.₂₅Ga₁.₇₅O₃ on β-Al₁.₂₅Ga₀.₇₅O₃(010)", "family": "junctions of β-Ga₂O₃'s alloys", "design": {"substrate": "beta-Al1.25Ga0.75O3", "face": "010", "first": "beta-Ga2O3", "second": "beta-Al0.25Ga1.75O3"}, "junction": "β-Ga₂O₃/β-Al₀.₂₅Ga₁.₇₅O₃ on β-Al₁.₂₅Ga₀.₇₅O₃(010)", "structure": "β-gallia", "substrate": "β-Al₁.₂₅Ga₀.₇₅O₃", "face": "(010)", "method": {"program": "dft", "version": "0.2.0 for most permittivities and relaxations of superlattices", "settings": "PAW at 520 eV. Each layer is relaxed in r²SCAN as a strained bulk crystal. Its band edges are those of a dielectric-dependent hybrid, which is PBE0 with its share of exact exchange set once to the inverse of the layer's electronic permittivity in r²SCAN. r²SCAN adds the shifts from a finer k-mesh and from spin–orbit coupling. The potentials at the atoms of an r²SCAN superlattice line up the two layers, whose middles are held while the interfaces relax, and the barriers are the mean of its two interfaces'."}, "check_against_measurements": {"summary": "The barrier for electrons was compared with 10 measured junctions of β-(Al,Ga)₂O₃ on β-Ga₂O₃ (Bhuiyan et al., 2020, 2021 and 2023; Wakabayashi et al., 2018), each a valence offset from photoemission plus measured gaps, with up to 52% Al, which was rounded to eighths. Its mean error was 0.07 eV in a value and 0.12 eV in a change between two junctions, but nine of the ten come from one laboratory and are uncertain by 0.15 to 0.2 eV, and four are on (100), which isn't offered here since its calculated value depends by up to 0.2 eV on where the alloy's cell is cut. The barrier for holes, on which the type of alignment rests, failed its check, and the face's effect, alloys with In or more Al, other substrates and the gaps are unchecked.", "properties": {"barrier for electrons": {"bar": "met", "least_change_taken_as_resolved": "0.2 eV"}}, "failed": {"barrier for holes": "an error in a change of 0.133 eV, against a bar of 0.06 and 0.125 for predicting no change"}}, "warnings": "An alloy is one small ordered cell, the interfaces are undoped, and the atoms don't vibrate. Whether a layer could be grown, or would relax its strain, separate or take another structure, is untested.", "definitions": "The barrier for electrons is the second layer's conduction edge less the first's, and that for holes is the first's valence edge less the second's. Of the four methods, the last is the result, and the only one that the check against measurements speaks of. The substrate only sets the lattice in the plane. Strain is positive under tension, against a lattice that in an alloy is interpolated linearly between calculated ones.", "barriers_from_the_first_layer_into_the_second_eV": {"r²SCAN": {"electrons": 0.24, "holes": -0.081}, "HSE06": {"electrons": 0.229, "holes": -0.076}, "dielectric-dependent hybrid": {"electrons": 0.262, "holes": -0.02}, "that hybrid with spin–orbit coupling": {"electrons": 0.262, "holes": -0.02}}, "calculated_alignment": "between straddling and staggered, as one barrier is under 0.1 eV", "layers": [{"material": "β-Ga₂O₃", "is_an_ordered_model_of_an_alloy": false, "strains_along_the_cell_vectors_in_the_plane_percent": [-2.05, -2.28], "principal_strains_in_the_plane_percent": [-2.37, -2.02], "strain_along_the_growth_percent": 1.44, "mean_bonds_A": {"Ga–O": 1.983, "Ga–O in tetrahedra": 1.831}, "electronic_permittivity_r2scan": 3.74, "share_of_exact_exchange": 0.267, "orbitals_of_the_edges_r2scan": {"valence": {"O 2p": 0.984, "Ga 3d": 0.013}, "conduction": {"O 2s": 0.327, "O 2p": 0.013, "Ga 4s": 0.656}}, "gap_eV": {"r²SCAN": 3.214, "HSE06": 4.365, "dielectric-dependent hybrid": 5.259, "that hybrid with spin–orbit coupling": 5.26}, "structure_before_relaxing_A": {"symbols": ["O", "O", "O", "O", "O", "O", "O", "O", "O", "O", "O", "O", "Ga", "Ga", "Ga", "Ga", "Ga", "Ga", "Ga", "Ga"], "cell": [[5.69, 0.0, 0.0], [-2.888699, 11.621361, 0.0], [0.0, 0.0, 3.079725]], "positions": [[0.149265, 1.917525, 0.0], [2.703725, 2.010496, 0.0], [0.029535, 5.764195, 0.0], [2.771766, 5.857166, 0.0], [0.097576, 9.610866, 0.0], [2.652036, 9.703837, 0.0], [4.216115, 0.046485, 1.539862], [1.541925, 3.800185, 1.539862], [4.096386, 3.893156, 1.539862], [-1.295085, 7.728205, 1.539862], [1.259375, 7.821176, 1.539862], [-1.414815, 11.574876, 1.539862], [2.921182, 3.951263, 0.0], [-0.119882, 7.670099, 0.0], [1.324468, 1.859418, 1.539862], [1.476833, 9.761944, 1.539862], [4.263567, 1.045923, 0.0], [-1.462266, 10.575439, 0.0], [-0.017917, 4.764758, 1.539862], [2.819217, 6.856603, 1.539862]]}, "structure_after_relaxing_A": {"symbols": ["O", "O", "O", "O", "O", "O", "O", "O", "O", "O", "O", "O", "Ga", "Ga", "Ga", "Ga", "Ga", "Ga", "Ga", "Ga"], "cell": [[5.69, 0.0, 0.0], [-2.888699, 11.621361, 0.0], [0.0, 0.0, 3.082869]], "positions": [[0.138183, 1.94522, 0.0], [2.688431, 1.998475, 0.0], [0.010426, 5.767247, 0.0], [2.790875, 5.854114, 0.0], [0.11287, 9.622887, 0.0], [2.663118, 9.676142, 0.0], [4.235225, 0.043434, 1.541435], [1.557219, 3.812206, 1.541435], [4.107467, 3.865461, 1.541435], [-1.306167, 7.755901, 1.541435], [1.244081, 7.809155, 1.541435], [-1.433924, 11.577928, 1.541435], [2.934373, 3.951276, 0.0], [-0.133073, 7.670085, 0.0], [1.311277, 1.859404, 1.541435], [1.490024, 9.761957, 1.541435], [4.258181, 1.037391, 0.0], [-1.45688, 10.58397, 0.0], [-0.01253, 4.77329, 1.541435], [2.813831, 6.848072, 1.541435]]}}, {"material": "β-Al₀.₂₅Ga₁.₇₅O₃", "is_an_ordered_model_of_an_alloy": true, "strains_along_the_cell_vectors_in_the_plane_percent": [-1.64, -1.83], "principal_strains_in_the_plane_percent": [-1.9, -1.62], "strain_along_the_growth_percent": 0.91, "mean_bonds_A": {"Al–O": 1.931, "Ga–O": 1.98, "Ga–O in tetrahedra": 1.832}, "electronic_permittivity_r2scan": 3.64, "share_of_exact_exchange": 0.275, "orbitals_of_the_edges_r2scan": {"valence": {"O 2p": 0.984, "Ga 3d": 0.013}, "conduction": {"O 2s": 0.322, "O 2p": 0.028, "Al 3s": 0.039, "Ga 4s": 0.605, "Ga 4p": 0.006}}, "gap_eV": {"r²SCAN": 3.374, "HSE06": 4.518, "dielectric-dependent hybrid": 5.501, "that hybrid with spin–orbit coupling": 5.501}, "structure_before_relaxing_A": {"symbols": ["O", "O", "O", "O", "O", "O", "O", "O", "O", "O", "O", "O", "Al", "Ga", "Ga", "Ga", "Ga", "Ga", "Ga", "Ga"], "cell": [[5.69, 0.0, 0.0], [-2.888699, 11.621361, 0.0], [0.0, 0.0, 3.055388]], "positions": [[0.149265, 1.917525, 0.0], [2.703725, 2.010496, 0.0], [0.029535, 5.764195, 0.0], [2.771766, 5.857166, 0.0], [0.097576, 9.610866, 0.0], [2.652036, 9.703837, 0.0], [4.216115, 0.046485, 1.527694], [1.541925, 3.800185, 1.527694], [4.096386, 3.893156, 1.527694], [-1.295085, 7.728205, 1.527694], [1.259375, 7.821176, 1.527694], [-1.414815, 11.574876, 1.527694], [2.921182, 3.951263, 0.0], [-0.119882, 7.670099, 0.0], [1.324468, 1.859418, 1.527694], [1.476833, 9.761944, 1.527694], [4.263567, 1.045923, 0.0], [-1.462266, 10.575439, 0.0], [-0.017917, 4.764758, 1.527694], [2.819217, 6.856603, 1.527694]]}, "structure_after_relaxing_A": {"symbols": ["O", "O", "O", "O", "O", "O", "O", "O", "O", "O", "O", "O", "Al", "Ga", "Ga", "Ga", "Ga", "Ga", "Ga", "Ga"], "cell": [[5.69, 0.0, 0.0], [-2.888699, 11.621361, 0.0], [0.0, 0.0, 3.050652]], "positions": [[0.144264, 1.98163, 0.0], [2.713011, 2.065676, 0.0], [0.008918, 5.744897, 0.0], [2.789243, 5.785127, 0.0], [0.111511, 9.613214, 0.0], [2.669463, 9.686299, 0.0], [4.236304, 0.054725, 1.525326], [1.586739, 3.833431, 1.525326], [4.045525, 3.890978, 1.525326], [-1.320959, 7.732261, 1.525326], [1.251283, 7.793429, 1.525326], [-1.418413, 11.603882, 1.525326], [2.918077, 3.95391, 0.0], [-0.134275, 7.645613, 0.0], [1.334452, 1.884259, 1.525326], [1.489126, 9.758345, 1.525326], [4.263861, 1.067756, 0.0], [-1.449525, 10.587754, 0.0], [-0.033088, 4.729988, 1.525326], [2.807488, 6.800439, 1.525326]]}}], "superlattice": {"thicknesses_A": {"β-Al₀.₂₅Ga₁.₇₅O₃": 10.7, "β-Ga₂O₃": 10.8}, "atoms_held": [2, 5, 9, 12, 16, 19, 22, 25, 29, 32, 36, 39, 44, 47, 50, 53, 58, 61, 64, 67, 71, 74, 78, 81, 85, 88, 93, 96, 100, 103, 107, 110, 113, 116, 121, 124, 127, 130, 135, 138], "structure_before_relaxing_A": {"symbols": ["O", "O", "O", "O", "O", "O", "O", "O", "O", "O", "O", "O", "O", "O", "O", "O", "O", "O", "O", "O", "O", "O", "O", "O", "O", "O", "O", "O", "O", "O", "O", "O", "O", "O", "O", "O", "O", "O", "O", "O", "O", "O", "Al", "Al", "Al", "Al", "Ga", "Ga", "Ga", "Ga", "Ga", "Ga", "Ga", "Ga", "Ga", "Ga", "Ga", "Ga", "Ga", "Ga", "Ga", "Ga", "Ga", "Ga", "Ga", "Ga", "Ga", "Ga", "Ga", "Ga", "O", "O", "O", "O", "O", "O", "O", "O", "O", "O", "O", "O", "O", "O", "O", "O", "O", "O", "O", "O", "O", "O", "O", "O", "O", "O", "O", "O", "O", "O", "O", "O", "O", "O", "O", "O", "O", "O", "O", "O", "O", "O", "Ga", "Ga", "Ga", "Ga", "Ga", "Ga", "Ga", "Ga", "Ga", "Ga", "Ga", "Ga", "Ga", "Ga", "Ga", "Ga", "Ga", "Ga", "Ga", "Ga", "Ga", "Ga", "Ga", "Ga", "Ga", "Ga", "Ga", "Ga"], "cell": [[5.69, 0.0, 0.0], [-2.888699, 11.621361, 0.0], [0.0, 0.0, 21.467324]], "positions": [[0.144264, 1.98163, 0.0], [0.144264, 1.98163, 3.050652], [0.144264, 1.98163, 6.101304], [0.144264, 1.98163, 9.151956], [2.713011, 2.065676, 3.050652], [2.713011, 2.065676, 6.101304], [2.713011, 2.065676, 9.151956], [0.008918, 5.744897, 0.0], [0.008918, 5.744897, 3.050652], [0.008918, 5.744897, 6.101304], [0.008918, 5.744897, 9.151956], [2.789243, 5.785127, 3.050652], [2.789243, 5.785127, 6.101304], [2.789243, 5.785127, 9.151956], [0.111511, 9.613214, 0.0], [0.111511, 9.613214, 3.050652], [0.111511, 9.613214, 6.101304], [0.111511, 9.613214, 9.151956], [2.669463, 9.686299, 3.050652], [2.669463, 9.686299, 6.101304], [2.669463, 9.686299, 9.151956], [4.236304, 0.054725, 1.525326], [4.236304, 0.054725, 4.575978], [4.236304, 0.054725, 7.62663], [1.586739, 3.833431, 1.525326], [1.586739, 3.833431, 4.575978], [1.586739, 3.833431, 7.62663], [1.586739, 3.833431, 10.677282], [4.045525, 3.890978, 1.525326], [4.045525, 3.890978, 4.575978], [4.045525, 3.890978, 7.62663], [-1.320959, 7.732261, 1.525326], [-1.320959, 7.732261, 4.575978], [-1.320959, 7.732261, 7.62663], [-1.320959, 7.732261, 10.677282], [1.251283, 7.793429, 1.525326], [1.251283, 7.793429, 4.575978], [1.251283, 7.793429, 7.62663], [-1.418413, 11.603882, 1.525326], [-1.418413, 11.603882, 4.575978], [-1.418413, 11.603882, 7.62663], [-1.418413, 11.603882, 10.677282], [2.918077, 3.95391, 0.0], [2.918077, 3.95391, 3.050652], [2.918077, 3.95391, 6.101304], [2.918077, 3.95391, 9.151956], [-0.134275, 7.645613, 3.050652], [-0.134275, 7.645613, 6.101304], [-0.134275, 7.645613, 9.151956], [1.334452, 1.884259, 1.525326], [1.334452, 1.884259, 4.575978], [1.334452, 1.884259, 7.62663], [1.489126, 9.758345, 1.525326], [1.489126, 9.758345, 4.575978], [1.489126, 9.758345, 7.62663], [1.489126, 9.758345, 10.677282], [4.263861, 1.067756, 0.0], [4.263861, 1.067756, 3.050652], [4.263861, 1.067756, 6.101304], [4.263861, 1.067756, 9.151956], [-1.449525, 10.587754, 3.050652], [-1.449525, 10.587754, 6.101304], [-1.449525, 10.587754, 9.151956], [-0.033088, 4.729988, 1.525326], [-0.033088, 4.729988, 4.575978], [-0.033088, 4.729988, 7.62663], [2.807488, 6.800439, 1.525326], [2.807488, 6.800439, 4.575978], [2.807488, 6.800439, 7.62663], [2.807488, 6.800439, 10.677282], [0.138183, 1.94522, 12.218716], [0.138183, 1.94522, 15.301585], [0.138183, 1.94522, 18.384454], [2.688431, 1.998475, 12.218716], [2.688431, 1.998475, 15.301585], [2.688431, 1.998475, 18.384454], [2.688431, 1.998475, -0.0], [0.010426, 5.767247, 12.218716], [0.010426, 5.767247, 15.301585], [0.010426, 5.767247, 18.384454], [2.790875, 5.854114, 12.218716], [2.790875, 5.854114, 15.301585], [2.790875, 5.854114, 18.384454], [2.790875, 5.854114, -0.0], [0.11287, 9.622887, 12.218716], [0.11287, 9.622887, 15.301585], [0.11287, 9.622887, 18.384454], [2.663118, 9.676142, 12.218716], [2.663118, 9.676142, 15.301585], [2.663118, 9.676142, 18.384454], [2.663118, 9.676142, -0.0], [4.235225, 0.043434, 10.677282], [4.235225, 0.043434, 13.760151], [4.235225, 0.043434, 16.84302], [4.235225, 0.043434, 19.925889], [1.557219, 3.812206, 13.760151], [1.557219, 3.812206, 16.84302], [1.557219, 3.812206, 19.925889], [4.107467, 3.865461, 10.677282], [4.107467, 3.865461, 13.760151], [4.107467, 3.865461, 16.84302], [4.107467, 3.865461, 19.925889], [-1.306167, 7.755901, 13.760151], [-1.306167, 7.755901, 16.84302], [-1.306167, 7.755901, 19.925889], [1.244081, 7.809155, 10.677282], [1.244081, 7.809155, 13.760151], [1.244081, 7.809155, 16.84302], [1.244081, 7.809155, 19.925889], [-1.433924, 11.577928, 13.760151], [-1.433924, 11.577928, 16.84302], [-1.433924, 11.577928, 19.925889], [2.934373, 3.951276, 12.218716], [2.934373, 3.951276, 15.301585], [2.934373, 3.951276, 18.384454], [-0.133073, 7.670085, 12.218716], [-0.133073, 7.670085, 15.301585], [-0.133073, 7.670085, 18.384454], [-0.133073, 7.670085, -0.0], [1.311277, 1.859404, 10.677282], [1.311277, 1.859404, 13.760151], [1.311277, 1.859404, 16.84302], [1.311277, 1.859404, 19.925889], [1.490024, 9.761957, 13.760151], [1.490024, 9.761957, 16.84302], [1.490024, 9.761957, 19.925889], [4.258181, 1.037391, 12.218716], [4.258181, 1.037391, 15.301585], [4.258181, 1.037391, 18.384454], [-1.45688, 10.58397, 12.218716], [-1.45688, 10.58397, 15.301585], [-1.45688, 10.58397, 18.384454], [-1.45688, 10.58397, -0.0], [-0.01253, 4.77329, 10.677282], [-0.01253, 4.77329, 13.760151], [-0.01253, 4.77329, 16.84302], [-0.01253, 4.77329, 19.925889], [2.813831, 6.848072, 13.760151], [2.813831, 6.848072, 16.84302], [2.813831, 6.848072, 19.925889]]}, "structure_after_relaxing_A": {"symbols": ["O", "O", "O", "O", "O", "O", "O", "O", "O", "O", "O", "O", "O", "O", "O", "O", "O", "O", "O", "O", "O", "O", "O", "O", "O", "O", "O", "O", "O", "O", "O", "O", "O", "O", "O", "O", "O", "O", "O", "O", "O", "O", "Al", "Al", "Al", "Al", "Ga", "Ga", "Ga", "Ga", "Ga", "Ga", "Ga", "Ga", "Ga", "Ga", "Ga", "Ga", "Ga", "Ga", "Ga", "Ga", "Ga", "Ga", "Ga", "Ga", "Ga", "Ga", "Ga", "Ga", "O", "O", "O", "O", "O", "O", "O", "O", "O", "O", "O", "O", "O", "O", "O", "O", "O", "O", "O", "O", "O", "O", "O", "O", "O", "O", "O", "O", "O", "O", "O", "O", "O", "O", "O", "O", "O", "O", "O", "O", "O", "O", "Ga", "Ga", "Ga", "Ga", "Ga", "Ga", "Ga", "Ga", "Ga", "Ga", "Ga", "Ga", "Ga", "Ga", "Ga", "Ga", "Ga", "Ga", "Ga", "Ga", "Ga", "Ga", "Ga", "Ga", "Ga", "Ga", "Ga", "Ga"], "cell": [[5.69, 0.0, 0.0], [-2.888699, 11.621361, 0.0], [0.0, 0.0, 21.467324]], "positions": [[0.14609, 1.952685, -0.008828], [0.145749, 1.974609, 3.046158], [0.144264, 1.98163, 6.101304], [0.145852, 1.960399, 9.152642], [2.713023, 2.06593, 3.046441], [2.713011, 2.065676, 6.101304], [2.710848, 2.057635, 9.148699], [0.011648, 5.761092, -0.002942], [0.008862, 5.746029, 3.049188], [0.008918, 5.744897, 6.101304], [0.01386, 5.760201, 9.147967], [2.786153, 5.786607, 3.047191], [2.789243, 5.785127, 6.101304], [2.790044, 5.791199, 9.158054], [0.110396, 9.615929, -0.011], [0.110997, 9.612254, 3.049157], [0.111511, 9.613214, 6.101304], [0.111742, 9.617597, 9.155691], [2.667379, 9.689075, 3.047438], [2.669463, 9.686299, 6.101304], [2.667148, 9.683905, 9.159765], [4.231989, 0.051543, 1.518237], [4.236304, 0.054725, 4.575978], [4.235721, 0.053581, 7.627215], [1.580282, 3.831551, 1.519732], [1.586739, 3.833431, 4.575978], [1.584328, 3.832931, 7.626638], [1.572112, 3.82184, 10.635161], [4.041734, 3.898877, 1.526485], [4.045525, 3.890978, 4.575978], [4.044423, 3.895693, 7.621211], [-1.322164, 7.734083, 1.520129], [-1.320959, 7.732261, 4.575978], [-1.321604, 7.735485, 7.62747], [-1.313964, 7.741997, 10.685496], [1.25133, 7.797383, 1.519877], [1.251283, 7.793429, 4.575978], [1.252113, 7.797269, 7.62751], [-1.417615, 11.595417, 1.517678], [-1.418413, 11.603882, 4.575978], [-1.418688, 11.597907, 7.629497], [-1.42379, 11.591567, 10.691187], [2.908993, 3.951592, 0.01071], [2.916804, 3.953801, 3.052744], [2.918077, 3.95391, 6.101304], [2.909973, 3.951208, 9.134624], [-0.13526, 7.647979, 3.047747], [-0.134275, 7.645613, 6.101304], [-0.133803, 7.657499, 9.15287], [1.332608, 1.875515, 1.517671], [1.334452, 1.884259, 4.575978], [1.33414, 1.877266, 7.628297], [1.490298, 9.759086, 1.518478], [1.489126, 9.758345, 4.575978], [1.490301, 9.76046, 7.628343], [1.489248, 9.759999, 10.689175], [4.256964, 1.058273, -0.013958], [4.262429, 1.063395, 3.045915], [4.263861, 1.067756, 6.101304], [4.258862, 1.061213, 9.157991], [-1.449488, 10.587179, 3.0484], [-1.449525, 10.587754, 6.101304], [-1.452387, 10.586805, 9.158804], [-0.035976, 4.737637, 1.519474], [-0.033088, 4.729988, 4.575978], [-0.034124, 4.734235, 7.628535], [2.806314, 6.801463, 1.519594], [2.807488, 6.800439, 4.575978], [2.80729, 6.802461, 7.626953], [2.809955, 6.82213, 10.675078], [0.137687, 1.964191, 12.219961], [0.138183, 1.94522, 15.301585], [0.137186, 1.95944, 18.38655], [2.692202, 2.00649, 12.218076], [2.688431, 1.998475, 15.301585], [2.691602, 2.007037, 18.387606], [2.710221, 2.057589, -0.004361], [0.004272, 5.751431, 12.215045], [0.010426, 5.767247, 15.301585], [0.002442, 5.752711, 18.392278], [2.789118, 5.846818, 12.226264], [2.790875, 5.854114, 15.301585], [2.787421, 5.847823, 18.379601], [2.787814, 5.79249, -0.014015], [0.111811, 9.618097, 12.22165], [0.11287, 9.622887, 15.301585], [0.111915, 9.617565, 18.385471], [2.664642, 9.682155, 12.226139], [2.663118, 9.676142, 15.301585], [2.663114, 9.682935, 18.381622], [2.665542, 9.683521, -0.015655], [4.236126, 0.04899, 10.686865], [4.235735, 0.044177, 13.76122], [4.235225, 0.043434, 16.84302], [4.231786, 0.04824, 19.922041], [1.560211, 3.812627, 13.759212], [1.557219, 3.812206, 16.84302], [1.567334, 3.820318, 19.974009], [4.07563, 3.879912, 10.621298], [4.10804, 3.860882, 13.756047], [4.107467, 3.865461, 16.84302], [4.072619, 3.882386, 19.986641], [-1.305085, 7.752521, 13.760711], [-1.306167, 7.755901, 16.84302], [-1.313766, 7.741715, 19.923388], [1.248083, 7.801525, 10.685827], [1.243916, 7.806527, 13.760234], [1.244081, 7.809155, 16.84302], [1.247517, 7.80094, 19.922365], [-1.432597, 11.583777, 13.763355], [-1.433924, 11.577928, 16.84302], [-1.424078, 11.58977, 19.91884], [2.94491, 3.952197, 12.201669], [2.934373, 3.951276, 15.301585], [2.943528, 3.952967, 18.400587], [-0.133827, 7.657982, 12.218927], [-0.133073, 7.670085, 15.301585], [-0.134818, 7.660043, 18.387523], [-0.135364, 7.658231, -0.006968], [1.321833, 1.872266, 10.686434], [1.313155, 1.86636, 13.761881], [1.311277, 1.859404, 16.84302], [1.319944, 1.871462, 19.922825], [1.488837, 9.760451, 13.762135], [1.490024, 9.761957, 16.84302], [1.489027, 9.759542, 19.919636], [4.263246, 1.043102, 12.224659], [4.258181, 1.037391, 15.301585], [4.261557, 1.040258, 18.381957], [-1.453476, 10.586094, 12.225566], [-1.45688, 10.58397, 15.301585], [-1.453776, 10.584174, 18.38407], [-1.453448, 10.586797, -0.01384], [-0.022529, 4.750657, 10.674838], [-0.011572, 4.768642, 13.762346], [-0.01253, 4.77329, 16.84302], [-0.024788, 4.753731, 19.935057], [2.814182, 6.846145, 13.761151], [2.813831, 6.848072, 16.84302], [2.809806, 6.82211, 19.933768]]}}, "run_times": ["r²SCAN relaxation of a strained layer in the DFT code, 2 runs (20 atoms): 28 to 62 s each on 16 vCPUs (AMD EPYC, Intel Xeon).", "r²SCAN bands and permittivity of a strained layer in the DFT code, 2 runs (20 atoms): 140 to 201 s each on 16 vCPUs (AMD EPYC, Intel Xeon).", "r²SCAN, HSE06, dielectric-dependent hybrid and spin–orbit levels of a strained layer in the DFT code, 2 runs (20 atoms): 87 to 143 s each on 16 vCPUs (Intel Xeon).", "r²SCAN relaxation of the superlattice (140 atoms): 285 s on 16 vCPUs (AMD EPYC)."]}